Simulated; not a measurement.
{"formula": "Sr3Ga4O9", "space_group": "P-1", "property": "quasiparticle band gap", "method": {"name": "G₀W₀ from r²SCAN, without phonons or spin–orbit coupling, but for the values that name the coupling", "program": "dft", "known_error": "In our tests on 25 oxides such as SnO₂, CaO and LaAlO₃, G₀W₀ from r²SCAN missed 12 measured band gaps by 0.4 eV on average, either way, and lay 0.3 above 13 edges of absorption."}, "notes": ["For the gap with spin–orbit coupling, each band edge is moved as the coupling moves it in r²SCAN.", "Excitons absorb light below this gap: by some tens of meV in a covalent semiconductor, by up to several tenths of an eV in an oxide, and by 1 to 4 eV where molecular ions or separate groups, such as NO₂⁻ or VO₄³⁻, hold them.", "The DFT code gives the quasiparticle levels, and our own scripts extrapolate them in plane waves and k-points and interpolate them onto a denser mesh of k-points.", "Coordinates of k are in the reciprocal axes of the conventional cell."], "values": {"band_gap_eV": 5.53, "gap_type": "indirect, but nearly direct", "valence_top_at": "zone-boundary point k = (0.5, 0.5, 0.5)", "conduction_bottom_at": "Γ", "least_direct_gap_eV": 5.59, "least_direct_gap_at": "Γ", "numerical_error_eV": 0.08, "quasiparticle_weight_at_valence_top": 0.77, "quasiparticle_weight_at_conduction_bottom": 0.85, "gap_between_the_same_states_in_r²SCAN_eV": 3.56, "gap_between_the_same_states_with_bare_exchange_eV": 12.7, "band_gap_with_spin_orbit_eV": 5.53, "least_direct_gap_with_spin_orbit_eV": 5.59}, "structure": {"cell": {"a": 6.752, "b": 8.037, "c": 9.721, "alpha": 85.1, "beta": 72.56, "gamma": 74.36}, "sites": [["Sr", "2i", 0.0587, 0.0521, 0.1889], ["Sr", "2i", 0.1855, 0.5684, 0.177], ["Sr", "2i", 0.3132, 0.2148, 0.4605], ["Ga", "2i", 0.2511, 0.7496, 0.4434], ["Ga", "2i", 0.3355, 0.5515, 0.7336], ["Ga", "2i", 0.3906, 0.1709, 0.8006], ["Ga", "2i", 0.4388, 0.8055, 0.919], ["O", "2i", 0.0195, 0.8168, 0.3761], ["O", "2i", 0.206, 0.3734, 0.7632], ["O", "2i", 0.2171, 0.7409, 0.6383], ["O", "2i", 0.2425, 0.0155, 0.8984], ["O", "2i", 0.292, 0.2423, 0.2027], ["O", "2i", 0.3016, 0.6359, 0.9123], ["O", "2i", 0.377, 0.5223, 0.371], ["O", "2i", 0.4104, 0.801, 0.1143], ["O", "2i", 0.4368, 0.8973, 0.3849]], "relaxed_in": "r²SCAN", "starting_structure": "a calculated one from the Materials Project"}, "ground_state": {"method": "r²SCAN", "program": "dft", "energy_above_hull_meV_per_atom": 0, "band_gap_eV": 3.55, "magnetic_order": "none"}, "notes_on_the_results": {"notes": ["On 16 k-points, with the screening and the empty bands cut off at 100 eV, G₀W₀'s gap is an unconverged 5.07 eV. Extrapolating the mesh, from 6 and 16 points, changes that by 0.00 eV. Extrapolating the basis, by runs with harder PAW files and cutoffs of up to 260 eV on a coarser mesh, and by a remainder that is fitted to higher cutoffs in small cells, changes it by +0.46 eV. The numerical error is about ±0.08 eV, mostly from the basis.", "Spin–orbit coupling changes r²SCAN's gap by under 0.02 eV."]}, "run_times": {"this_property": ["G₀W₀@r²SCAN quasiparticle energies with their ground state, 2 runs (32 atoms): 30 s (6 k-points, 1,236 bands, 100 eV screening cutoff) and 62 s (2 k-points, 2,500 bands, 165 eV screening cutoff) on 16 vCPUs (Intel Xeon).", "G₀W₀@r²SCAN quasiparticle energies with their ground state, 2 runs (32 atoms): 1.9 min (16 k-points, 1,236 bands, 100 eV screening cutoff) and 4.7 min (2 k-points, 4,782 bands, 260 eV screening cutoff) on 60 vCPUs (Intel Xeon).", "G₀W₀@r²SCAN quasiparticle energies with their ground state, 2 runs (32 atoms, 2 k-points): 37 s (1,236 bands, 100 eV screening cutoff) and 84 s (1,352 bands, 105 eV screening cutoff) on 4 vCPUs (AMD EPYC).", "r²SCAN single point with band energies (32 atoms, 24 k-points, bands at 6 k-points): 7 s on 16 vCPUs (AMD EPYC).", "r²SCAN+SOC single point with band energies (32 atoms, 24 k-points, with a search for the band edges over many further k-points): 51 s on 16 vCPUs (AMD EPYC).", "r²SCAN single point with band energies (32 atoms, 24 k-points, bands at 2 k-points): 10 s on 16 vCPUs (AMD EPYC).", "Together these used 7.4 vCPU-hours."]}}